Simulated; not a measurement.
{"formula": "Ca3Cu3Si", "space_group": "C2/m", "property": "relaxed structure and formation energy", "method": {"name": "r²SCAN", "program": "dft", "known_error": "On alloys and other crystals with few anions or none in our tests, it missed measured formation enthalpies by 0.05 eV per atom and volumes by 1.5% on average. Its competing phases and elements may have used any of our builds. Put on one zero, their energies agreed within 0.13 meV per atom in nine of ten, but about one magnetic run in fifty ended in another state."}, "notes": ["The hull is built from a list of measured and predicted phases of these elements, in the same method. Most of those were relaxed by a learned potential and then loosely by DFT, which in a few left the potential's cell as it was.", "In our tests the cohesive energies of 22 transition metals missed by 0.4 eV per atom on average, and a compound carries its elements' errors in proportion.", "The states at the Fermi level are averaged over about 0.1 eV.", "A label such as Ca1 counts that element's sites, in the structure's order.", "The formation energy is relative to fcc Ca, fcc Cu and diamond Si.", "Our list of phases has no other structure of this formula, so none was compared."], "structure": {"cell": {"a": 10.806, "b": 4.128, "c": 14.471, "beta": 109.1}, "sites": [["Ca", "4i", 0.022, 0, 0.3861], ["Ca", "4i", 0.1071, 0, 0.9217], ["Ca", "4i", 0.2468, 0, 0.2311], ["Cu", "4i", 0.3079, 0, 0.4639], ["Cu", "4i", 0.4096, 0, 0.9227], ["Cu", "4i", 0.4486, 0, 0.765], ["Si", "4i", 0.2618, 0, 0.6158]], "relaxed_in": "r²SCAN", "before_relaxation": {"source": "a calculated one from the Alexandria database", "space_group": "C2/m", "cell": {"a": 10.747, "b": 4.218, "c": 14.433, "beta": 109.83}, "sites": [["Ca", "4i", 0.0279, 0, 0.3876], ["Ca", "4i", 0.1062, 0, 0.9214], ["Ca", "4i", 0.2506, 0, 0.2329], ["Cu", "4i", 0.3256, 0, 0.4613], ["Cu", "4i", 0.4051, 0, 0.9218], ["Cu", "4i", 0.4474, 0, 0.7625], ["Si", "4i", 0.2567, 0, 0.6111]]}}, "values": {"formation_energy_eV_per_atom": -0.236, "energy_above_hull_meV_per_atom": 62, "cohesive_energy_eV_per_atom": 3.46, "band_gap_eV": 0.0, "states_at_fermi_level_per_eV_per_atom": 0.45, "unenhanced_sommerfeld_coefficient_mJ_per_K2_per_mol_of_atoms": 1.06, "density_g_per_cm3": 3.69, "volume_Å3_per_atom": 21.78, "magnetic_order": "none", "dimensions_of_bonding": 3, "is_polar": false, "nearest_neighbours_Å": {"Cu–Si": 2.36, "Cu–Cu": 2.44, "Ca–Cu": 2.92}, "neighbours": {"Ca1": "7 Cu (5 at 2.92 to 3.12 and 2 at 3.55 Å), 4 Si (1 at 3.06, 2 at 3.12 and 1 at 3.48 Å) and 4 Ca (1 at 3.48, 2 at 3.71 and 1 at 3.81 Å)", "Ca2": "7 Cu at 2.97 to 3.26 Å and 6 Ca (3 at 3.73, 1 at 3.74 and 2 at 3.79 Å)", "Ca3": "6 Cu at 2.97 to 3.27 Å, 2 Si at 3.05 Å and 6 Ca at 3.71 to 3.81 Å", "Cu1": "3 Si (2 at 2.36 and 1 at 2.41 Å), 2 Cu at 2.79 Å and 6 Ca at 2.92 to 3.55 Å", "Cu2": "2 Cu at 2.44 and 2.45 Å (122° apart) and 7 Ca (2 at 2.97, 4 at 3.10 and 1 at 3.26 Å)", "Cu3": "1 Si at 2.43 Å, 1 Cu at 2.45 Å (Si–Cu–Cu 119°) and 7 Ca at 2.97 to 3.27 Å", "Si": "4 Cu (2 at 2.36, 1 at 2.41 and 1 at 2.43 Å) and 5 Ca (2 at 3.05, 1 at 3.06 and 2 at 3.12 Å) [1 more Ca at 3.48 Å]"}, "shortest_distances_of_other_pairs_Å": {"Si–Si": 3.87}, "lowest_mixture_of_other_formulas": [{"formula": "CaCu5", "space_group": "P6/mmm", "share_of_atoms": 0.429, "formation_energy_eV_per_atom": -0.115, "structure_is_from": "the Materials Project"}, {"formula": "Ca2Si", "space_group": "Pnma", "share_of_atoms": 0.429, "formation_energy_eV_per_atom": -0.544, "structure_is_from": "the Materials Project"}, {"formula": "CaCu", "space_group": "P2_1/m", "share_of_atoms": 0.143, "formation_energy_eV_per_atom": -0.108, "structure_is_from": "the Materials Project"}], "energy_above_that_mixture_meV_per_atom": 62}, "notes_on_the_results": {"notes": ["DFT reaches this structure both by itself and after a learned potential has taken the relaxation's first steps. No distortion of lower symmetry was looked for, except any that an order of spins or orbitals brings, so the crystal may be unstable against one.", "The relaxed crystal is itself among the listed phases, one from Alexandria.", "No lower state came from starting with parallel or opposed spins."]}, "run_times": {"relaxation_and_ground_state": ["The learned potential PET-MAD, first guess at the structure, which DFT may not use (14 atoms): 16 s on 4 vCPUs (AMD EPYC).", "r²SCAN single point, 3 runs (14 atoms): from 21 s (120 k-points, light settings) to 39 s (36 k-points, spin-polarised) on 4 vCPUs (AMD EPYC), summing to 99 s.", "r²SCAN single point, 10 runs: from 14 s (14 atoms, 120 k-points, spin-polarised, light settings) to 49 s (28 atoms, 60 k-points, spin-polarised, light settings) on 16 vCPUs (AMD EPYC), summing to 3.5 min.", "r²SCAN relaxation, 3 runs (14 atoms): from 10 s (64 k-points, 4 steps) to 23 s (144 k-points, 7 steps) on 16 vCPUs (AMD EPYC), summing to 54 s.", "r²SCAN single point with band energies (14 atoms, 144 k-points, bands at 236 k-points): 31 s on 16 vCPUs (AMD EPYC).", "Together these used 86 vCPU-minutes."]}}